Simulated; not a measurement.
{"subject": "Diffusion of Si in place of Ni, with one Ni vacancy, along the coincidence interface of NiAl(110) with Ta-terminated WC-type TaN(0001)", "series": ["Vacancies, alone or with a guest, diffusing along the coincidence interface of NiAl(110) with Ta-terminated WC-type TaN(0001), in which the moving element changes", "Diffusion of Si in place of Ni, with one Ni vacancy, along interfaces of NiAl (CsCl type), in which the liner or cap changes"], "method": "Plane-wave PAW r²SCAN, at a cutoff of 510 eV, with no spin–orbit coupling, zero-point energy, tunnelling or entropy. The periodic cell has 296 sites and one defect, 11.8 Å from its images. Its size is fixed, as are the atoms at its second interface, 12.5 Å away through the NiAl and 11.0 Å on the other side. The perfect crystal's cell has 128 sites, and meshes that are about as dense. A learned potential proposed the defect's forms and the hops between them, some of several atoms at once, from 4.5 Å into the NiAl, where heights are negative, to 1.0 Å beyond the interface. The guest wasn't tried on the sites of the TaN or inside that, where it may lie lower. An optimiser of ours then relaxed on r²SCAN's forces the forms that might be lowest, and the forms and saddles of the lowest routes, aiming at 0.03 eV/Å, on 3 k-points and with a Gaussian smearing of 0.25 eV. Those runs had no spin. It passed by those of the host's hops that the potential, corrected by the case's DFT results, put about 0.3 eV or more under their route's top. Hops in which atoms pass from site to site in a ring round the cell, or that take an antisite about half its width from the rest of the defect, were left out. Each relaxed hop was traced from end to end, in steps that move no atom by more than about 1 Å, so a short one may have no points but its ends and its top. No frequencies were calculated. Each energy is a single point on 17 k-points, with a search for lower electronic states, extrapolated from a smearing of 0.15 eV. There the program solves a few k-points and interpolates to the rest, and the search's trials take a coarser mesh. The other methods are such single points on r²SCAN's deciding structures, on 17 k-points, scaled to their own volume of NiAl: PBEsol (480 eV, lengths × 0.9993) and RPBE (480 eV, lengths × 1.0186). Lengths, charges and moments are r²SCAN's. A route is a chain of hops that carries Si on without end, at least partly along the named direction, and its migration barrier is its highest point over that defect's lowest form. A guest and its vacancy or extra atom travel together, within about half the cell's width, so routes on which they part are left out. Of the host's atoms only Ni was sent from site to site, so forms and routes with antisites weren't sought, though any that turned up count. They could raise or lower the barrier. Each migration barrier counts from the lowest state in its own cell, so where the interface binds the mover it can have a higher one than the crystal and still carry more.", "known_errors": "In random cases without a gap, a second search, twice as hard and on another potential, changed the easiest direction's value by 0.03 eV on average (2% of the mean value), and by over 0.1 eV in 4 of 32, and the other direction's by 0.02 eV on average (1% of the mean value), and by over 0.1 eV in 3 of 32. In tests, mostly of metals' grain boundaries, a new search in a cell of about twice the area changed the easiest direction's value by 0.15 eV on average (8% of the mean value), and by over 0.1 eV in 7 of 12, and the other direction's by 0.13 eV on average (6% of the mean value), and by over 0.1 eV in 3 of 11. One ordered boundary or interface at 0 K isn't a real one, which is more disordered and has many routes. ", "lab_check": "This sort missed its lab check, of activation energies along wires' interfaces. Differences between liners or caps were off by 0.39 eV, or 128% of their measured size. Real liners and caps are often amorphous, and ours are crystals.", "clean_interface": {"method": "r²SCAN", "surface_cells_of_wire_and_partner": [13, 20], "angle_between_their_shortest_lattice_vectors_deg": 16.1, "wire_strain_percent": 0, "partner_principal_strains_percent": [1.5, -0.6], "wire_thickness_A": 12.5, "partner_thickness_A": 11.0, "wire_atoms_in_a_full_layer": 26, "wire_atoms_added_at_the_interface": 0, "wires_outer_layers": [{"atoms": 26, "spacing_from_the_partners_first_layer_A": 2.31}], "pairs_across_the_interface": {"Al-N": {"shortest_A": 3.79}, "Al-Ta": {"shortest_A": 2.63, "within_3.49_A": {"pairs_per_nm2": 24.5, "mean_A": 2.92}}, "Ni-N": {"shortest_A": 3.62}, "Ni-Ta": {"shortest_A": 2.47, "within_3.53_A": {"pairs_per_nm2": 26.5, "mean_A": 2.9}}}, "work_of_separation_J_m2": 4.13, "work_of_parting_one_layer_within_the_wire_J_m2": 3.11, "found_by": "learned potentials' searches over translations and the number of the wire's formula units, with the lowest forms relaxed in r²SCAN. The orientation and termination were chosen, and the interface was kept sharp."}, "doubts": ["Some of these results are doubtful; see the notes after them."], "in_the_perfect_crystal": [{"defect": "Si in place of Ni, with one Ni vacancy", "searched": {"PET-MAD": {"starts": 20, "forms": 7, "paths": 30}, "r²SCAN": {"forms": 6, "paths": 3, "further_tops_looked_at": 1}}, "forms": [{"form": "A", "Si": {"neighbours_A": {"Ni": [2.33, 2.38, 2.38, 2.41, 2.41, 2.44], "Al": [2.57, 2.73, 2.73, 2.86, 2.92]}, "next_atom_beyond_those_A": 3.11, "Voronoi_volume_A3": 12.3, "from_the_nearest_Ni_site_A": 2.32}, "antisites": ["Al on Ni, 4.0 Å from the empty site", "Si on Al, 2.5 Å from the empty site"], "element_of_the_empty_site": "Ni", "emptiest_Ni_site_before_it_was_emptied": {"neighbours_A": {"Al": [2.48, 2.48, 2.48, 2.48, 2.48, 2.48, 2.48, 2.48], "Ni": [2.86, 2.86, 2.86, 2.86, 2.86, 2.86]}, "next_atom_beyond_those_A": 4.05, "Voronoi_volume_A3": 11.7}, "nearest_atom_to_that_site_now_A": 0.08, "Si_to_that_A": 2.65, "host_atoms_well_off_their_sites": 1, "over_the_lowest_form_eV": {"r²SCAN": 0.0}}, {"form": "B", "Si": {"neighbours_A": {"Al": [2.56, 2.56, 2.57, 2.57, 2.58, 2.58, 2.6, 2.6], "Ni": [2.77, 2.77, 2.78, 2.8, 2.9, 2.9]}, "next_atom_beyond_those_A": 4.0, "Voronoi_volume_A3": 12.6, "from_the_nearest_Ni_site_A": 0.06, "Bader_charge_e": -1.73}, "emptiest_Ni_site_before_it_was_emptied": {"neighbours_A": {"Al": [2.48, 2.48, 2.48, 2.48, 2.48, 2.48, 2.48, 2.48], "Ni": [2.86, 2.86, 2.86, 2.86, 2.86, 2.86]}, "next_atom_beyond_those_A": 4.05, "Voronoi_volume_A3": 11.7}, "nearest_atom_to_that_site_now_A": 2.36, "Si_to_that_A": 3.99, "over_the_lowest_form_eV": {"r²SCAN": 0.19}}, {"form": "C", "Si": {"neighbours_A": {"Ni": [2.32, 2.38, 2.38, 2.38, 2.38, 2.39], "Al": [2.61, 2.75, 2.82, 2.82]}, "next_atom_beyond_those_A": 2.98, "Voronoi_volume_A3": 12.3, "from_the_nearest_Ni_site_A": 2.34, "Bader_charge_e": -0.17}, "antisites": ["Al on Ni, 2.9 Å from the empty site", "Si on Al, 2.5 Å from the empty site"], "element_of_the_empty_site": "Ni", "emptiest_Ni_site_before_it_was_emptied": {"neighbours_A": {"Al": [2.48, 2.48, 2.48, 2.48, 2.48, 2.48, 2.48, 2.48], "Ni": [2.86, 2.86, 2.86, 2.86, 2.86, 2.86]}, "next_atom_beyond_those_A": 4.05, "Voronoi_volume_A3": 11.7}, "nearest_atom_to_that_site_now_A": 0.06, "Si_to_that_A": 2.63, "host_atoms_well_off_their_sites": 1, "over_the_lowest_form_eV": {"r²SCAN": 0.25}}], "main_hops": [{"hop": 1, "between_forms": ["B", "A"], "atoms_that_move_A": [["Si", 2.31], ["Al", 2.29]], "Si_at_the_top": {"neighbours_A": {"Ni": [2.33, 2.43, 2.43, 2.95, 2.98], "Al": [2.46, 2.46, 2.46, 2.57, 2.8, 2.91, 2.91]}, "next_atom_beyond_those_A": 3.35, "Voronoi_volume_A3": 12.9}, "top_over_its_two_ends_eV": {"r²SCAN": [0.95, 1.14]}, "top_over_the_lowest_form_eV": {"r²SCAN": 1.14}}, {"hop": 2, "between_forms": ["A", "C"], "atoms_that_move_A": [["Ni", 2.85]], "Ni_at_the_top": {"neighbours_A": {"Si": [2.08], "Al": [2.26, 2.3, 2.5], "Ni": [2.71]}, "next_atom_beyond_those_A": 2.74, "Voronoi_volume_A3": 14.8}, "top_over_its_two_ends_eV": {"r²SCAN": [2.17, 1.92]}, "top_over_the_lowest_form_eV": {"r²SCAN": 2.17}}], "lowest_route_in_any_direction": {"hops_in_a_repeat": 14, "repeat_A": 5.73, "highest_hop": 2, "migration_barrier_eV": {"r²SCAN": 2.17, "PBEsol": 2.05, "RPBE": 1.81}}}], "at_the_interface": [{"defect": "Si in place of Ni, with one Ni vacancy", "searched": {"PET-MAD": {"starts": 292, "forms": 345, "paths": 575}, "r²SCAN": {"forms": 49, "paths": 18, "further_tops_looked_at": 12}}, "forms": [{"form": "A", "Si": {"height_A": -1.74, "neighbours_A": {"Ni": [2.22, 2.24, 2.28, 2.32], "Al": [2.54, 2.58, 2.67, 2.68], "Ta": [2.76]}, "next_atom_beyond_those_A": 3.39, "Voronoi_volume_A3": 12.8, "from_the_nearest_Ni_site_A": 1.99}, "antisites": ["Al on Ni, 4.2 Å from the empty site", "Si on Al, 2.3 Å from the empty site"], "element_of_the_empty_site": "Ni", "emptiest_Ni_site_before_it_was_emptied": {"height_A": -1.11, "neighbours_A": {"Al": [2.41, 2.46, 2.48, 2.49, 2.63, 2.86], "Ni": [2.48, 2.52, 2.89], "Ta": [2.62, 2.83]}, "next_atom_beyond_those_A": 3.17, "Voronoi_volume_A3": 12.8}, "nearest_atom_to_that_site_now_A": 0.2, "Si_to_that_A": 2.69, "host_atoms_well_off_their_sites": 1, "over_the_lowest_form_eV": {"r²SCAN": 0.0}}, {"form": "B", "Si": {"height_A": -0.97, "neighbours_A": {"Ni": [2.26, 2.45], "Al": [2.54, 2.57, 2.74], "Ta": [2.57, 2.64]}, "next_atom_beyond_those_A": 2.95, "Voronoi_volume_A3": 14.5, "from_the_nearest_Ni_site_A": 0.9}, "antisites": ["Al on Ni, 2.4 Å from the empty site"], "atoms_between_sites": ["Si"], "element_of_the_empty_site": "Al", "emptiest_Ni_site_before_it_was_emptied": {"height_A": -1.11, "neighbours_A": {"Al": [2.41, 2.46, 2.48, 2.49, 2.63, 2.86], "Ni": [2.48, 2.52, 2.89], "Ta": [2.62, 2.83]}, "next_atom_beyond_those_A": 3.17, "Voronoi_volume_A3": 12.8}, "nearest_atom_to_that_site_now_A": 0.45, "Si_to_that_A": 3.17, "host_atoms_well_off_their_sites": 1, "over_the_lowest_form_eV": {"r²SCAN": 0.09}}, {"form": "C", "Si": {"height_A": -0.94, "neighbours_A": {"Ni": [2.3, 2.37, 2.55], "Al": [2.51, 2.67, 2.72, 2.88], "Ta": [2.52, 2.79, 2.88]}, "next_atom_beyond_those_A": 3.16, "Voronoi_volume_A3": 13.6, "from_the_nearest_Ni_site_A": 0.81}, "antisites": ["Al on Ni, 5.2 Å from the empty site", "Ni on Al, 2.6 Å from the empty site"], "atoms_between_sites": ["Al", "Al", "Ni", "Si"], "element_of_the_empty_site": "Ni", "emptiest_Ni_site_before_it_was_emptied": {"height_A": -1.28, "neighbours_A": {"Al": [2.36, 2.4, 2.44, 2.45, 2.51, 2.64], "Ta": [2.48], "Ni": [2.71, 2.76, 2.84]}, "next_atom_beyond_those_A": 3.03, "Voronoi_volume_A3": 12.7}, "nearest_atom_to_that_site_now_A": 1.65, "Si_to_that_A": 3.39, "host_atoms_well_off_their_sites": 3, "over_the_lowest_form_eV": {"r²SCAN": 0.8}}, {"form": "D", "Si": {"height_A": -0.85, "neighbours_A": {"Ni": [2.31, 2.31], "Al": [2.48, 2.52, 2.61, 2.67], "Ta": [2.49, 2.7, 2.86]}, "next_atom_beyond_those_A": 3.22, "Voronoi_volume_A3": 13.2, "from_the_nearest_Ni_site_A": 0.96}, "emptiest_Ni_site_before_it_was_emptied": {"height_A": -3.26, "neighbours_A": {"Al": [2.44, 2.46, 2.47, 2.48, 2.48, 2.49, 2.51, 2.52], "Ni": [2.71, 2.76, 2.81, 2.9, 2.92, 3.03]}, "next_atom_beyond_those_A": 3.99, "Voronoi_volume_A3": 11.7}, "nearest_atom_to_that_site_now_A": 1.87, "Si_to_that_A": 2.87, "host_atoms_well_off_their_sites": 2, "over_the_lowest_form_eV": {"r²SCAN": 1.16}}, {"form": "E", "Si": {"height_A": -0.95, "neighbours_A": {"Ni": [2.29, 2.3, 2.33], "Al": [2.4, 2.56, 2.57], "Ta": [2.51]}, "next_atom_beyond_those_A": 2.83, "Voronoi_volume_A3": 12.2, "from_the_nearest_Ni_site_A": 2.25}, "antisites": ["Al on Ni, 3.9 Å from the empty site", "Al on Ni, 4.3 Å from the empty site", "Ni on Al, 2.5 Å from the empty site", "Si on Al, 4.8 Å from the empty site"], "element_of_the_empty_site": "Ni", "emptiest_Ni_site_before_it_was_emptied": {"height_A": -1.13, "neighbours_A": {"Al": [2.44, 2.44, 2.47, 2.54, 2.55, 2.6], "Ni": [2.52, 2.78, 3.03], "Ta": [2.75, 2.85, 2.95]}, "next_atom_beyond_those_A": 3.19, "Voronoi_volume_A3": 12.9}, "nearest_atom_to_that_site_now_A": 0.22, "Si_to_that_A": 2.7, "host_atoms_well_off_their_sites": 3, "over_the_lowest_form_eV": {"r²SCAN": 1.39}}, {"form": "F", "Si": {"height_A": -0.88, "neighbours_A": {"Ni": [2.11, 2.54], "Al": [2.41, 2.56, 2.69, 2.75], "Ta": [2.54, 2.68]}, "next_atom_beyond_those_A": 2.87, "Voronoi_volume_A3": 13.5, "from_the_nearest_Ni_site_A": 1.41}, "emptiest_Ni_site_before_it_was_emptied": {"height_A": -3.15, "neighbours_A": {"Al": [2.45, 2.46, 2.47, 2.5, 2.5, 2.5, 2.51, 2.55], "Ni": [2.82, 2.82, 2.89, 2.92, 2.94, 2.95]}, "next_atom_beyond_those_A": 3.92, "Voronoi_volume_A3": 12.0}, "nearest_atom_to_that_site_now_A": 2.31, "Si_to_that_A": 5.34, "host_atoms_well_off_their_sites": 2, "over_the_lowest_form_eV": {"r²SCAN": 2.33}}], "main_hops": [{"hop": 1, "between_forms": ["E", "F"], "atoms_that_move_A": [["Ni", 2.19], ["Al", 1.59], ["Al", 1.39], ["Si", 1.04]], "Si_at_the_top": {"height_A": -0.88, "neighbours_A": {"Ni": [2.13, 2.42], "Al": [2.46, 2.51, 2.53, 2.64], "Ta": [2.56, 2.6]}, "next_atom_beyond_those_A": 3.03, "Voronoi_volume_A3": 12.6}, "top_over_its_two_ends_eV": {"r²SCAN": [1.45, 0.51]}, "top_over_the_lowest_form_eV": {"r²SCAN": 2.84}}, {"hop": 2, "between_forms": ["C", "D"], "atoms_that_move_A": [["Ni", 2.78], ["Al", 2.01], ["Ni", 1.74]], "Ni_at_the_top": {"height_A": -1.96, "neighbours_A": {"Si": [2.24], "Al": [2.29, 2.3, 2.39, 2.39]}, "next_atom_beyond_those_A": 3.2, "Voronoi_volume_A3": 15.5}, "top": "A saddle that converged only to 0.05 eV/Å.", "top_over_its_two_ends_eV": {"r²SCAN": [2.76, 2.41]}, "top_over_the_lowest_form_eV": {"r²SCAN": 3.57}}], "lowest_route_along_[001]": {"highest_hop": 2, "migration_barrier_eV": {"r²SCAN": 3.57, "PBEsol": 3.22, "RPBE": 2.86}}, "lowest_route_along_[1-10]": {"highest_hop": 2, "migration_barrier_eV": {"r²SCAN": 3.57, "PBEsol": 3.22, "RPBE": 2.86}}}], "result": {"in the perfect crystal": {"migration_barrier_eV": {"r²SCAN": 2.17, "PBEsol": 2.05, "RPBE": 1.81}}, "along [001]": {"migration_barrier_eV": {"r²SCAN": 3.57, "PBEsol": 3.22, "RPBE": 2.86}}, "along [1-10]": {"migration_barrier_eV": {"r²SCAN": 3.57, "PBEsol": 3.22, "RPBE": 2.86}}, "segregation_energy_eV_negative_if_bound": {"r²SCAN": -1.86, "PBEsol": -1.77, "RPBE": -1.69}, "easiest_top_over_the_lowest_state_in_the_perfect_crystal_eV": {"r²SCAN": 1.7, "PBEsol": 1.45, "RPBE": 1.17}, "easiest_direction_less_the_perfect_crystal_eV": {"r²SCAN": 1.39, "PBEsol": 1.16, "RPBE": 1.05}, "agreement": "The methods agree on the sign. In r²SCAN, PBEsol and RPBE the migration barrier is higher along the interface. They span 0.34 eV, or 24% of the largest.", "with_the_segregation_energy_counted": {"about": "That difference plus the segregation energy is the change in the activation energy of the flux that this defect carries, while it's dilute and in equilibrium with the perfect crystal. A strongly bound one soon fills its sites, and then gains less. Another defect may carry more.", "easiest_direction_less_the_perfect_crystal_eV": {"r²SCAN": -0.47, "PBEsol": -0.6, "RPBE": -0.64}, "agreement": "The methods agree on the sign. In r²SCAN, PBEsol and RPBE that flux has a lower activation energy along the interface. They span 0.17 eV, or 27% of the largest."}, "log10_rates": {"about": "The common logarithm of (kT/h) exp(−E/kT), per second, with that migration barrier as E. The prefactor is assumed, and entropies and correlation are left out, so it may be off by a few powers of ten. It's for a defect that is already there.", "at_100_C": {"easiest direction": {"r²SCAN": -35.3, "PBEsol": -30.6, "RPBE": -25.7, "spread": 9.6}, "perfect crystal": {"r²SCAN": -16.4, "PBEsol": -14.8, "RPBE": -11.6, "spread": 4.8}}, "at_400_C": {"easiest direction": {"r²SCAN": -13.6, "PBEsol": -11.0, "RPBE": -8.3, "spread": 5.3}, "perfect crystal": {"r²SCAN": -3.1, "PBEsol": -2.2, "RPBE": -0.4, "spread": 2.7}}}}, "structures": {"of": "Si in place of Ni, with one Ni vacancy, at the interface, relaxed in r²SCAN", "cell_A": [[-8.5906, 8.0993, 0.0], [-5.7271, -12.149, 0.0], [-0.0582, 0.4346, 23.472]], "interface_at_z_A": 11.74, "symbols": "Al Al Al Al Al Al Al Al Al Al Al Al Al N N N N N N N N N N N N N N N N N N N N Ta Ta Ta Ta Ta Ta Ta Ta Ta Ta Ta Ta Ta Ta Ta Ta Ta Ta Ta Ta Ni Ni Ni Ni Ni Ni Ni Ni Ni Ni Ni Ni Ni Al Al Al Al Al Al Al Al Al Al Al Al Al Al Al Al Al Al Al Al Al Al Al Al Al Al Al Al Al Al Al Al Al Al Al Al Al Al Al Al Al Al Al Al Al Al Al Al Al Al Al Al Al Al Al Al Al Al Al Al Al Al Al Al Al Ta Ta Ta Ta Ta Ta Ta Ta Ta Ta Ta Ta Ta Ta Ta Ta Ta Ta Ta Ta N N N N N N N N N N N N N N N N N N N N Ta Ta Ta Ta Ta Ta Ta Ta Ta Ta Ta Ta Ta Ta Ta Ta Ta Ta Ta Ta N N N N N N N N N N N N N N N N N N N N Ta Ta Ta Ta Ta Ta Ta Ta Ta Ta Ta Ta Ta Ta Ta Ta Ta Ta Ta Ta Ni Ni Ni Ni Ni Ni Ni Ni Ni Ni Ni Ni Ni Ni Ni Ni Ni Ni Ni Ni Ni Ni Ni Ni Ni Ni Ni Ni Ni Ni Ni Ni Ni Ni Ni Ni Ni Ni Ni Ni Ni Ni Ni Ni Ni Ni Ni Ni Ni Ni Ni Ni Ni Ni Ni Ni Ni Ni Ni Ni Ni Ni Ni Si", "lowest_form_A": [[3.98, 1.94, 0.38], [3.86, 6.14, 0.37], [6.63, -1.96, 0.76], [6.76, 2.29, 0.41], [6.88, 6.43, 0.41], [6.65, 10.15, 0.38], [9.5, -2.37, 0.36], [9.32, 2.02, 0.49], [9.72, 6.19, 0.52], [3.87, -1.6, 0.38], [12.14, 1.88, 0.44], [12.32, 5.94, 0.4], [9.38, -5.87, 0.36], [4.22, 6.55, 20.05], [7.08, 7.33, 20.07], [3.52, 3.7, 20.08], [6.37, 4.5, 20.1], [9.24, 5.31, 20.11], [2.79, 0.86, 20.07], [5.66, 1.66, 20.1], [8.54, 2.48, 20.09], [11.43, 3.31, 20.09], [7.81, 10.17, 20.08], [4.94, -1.16, 20.11], [7.82, -0.34, 20.09], [10.7, 0.48, 20.05], [4.97, 9.37, 20.08], [9.96, 8.14, 20.08], [7.13, -3.19, 20.1], [9.97, -2.36, 20.05], [12.12, 6.14, 20.08], [9.26, -5.2, 20.05], [5.68, 12.22, 20.07], [3.76, 8.17, 21.52], [6.63, 8.91, 21.55], [3.02, 5.34, 21.52], [5.82, 6.12, 21.52], [8.69, 6.94, 21.54], [2.3, 2.49, 21.53], [5.16, 3.28, 21.54], [8.04, 4.05, 21.6], [10.93, 4.97, 21.6], [1.61, -0.35, 21.52], [4.39, 0.44, 21.56], [7.35, 1.25, 21.55], [10.27, 2.1, 21.53], [13.14, 2.91, 21.53], [3.75, -2.44, 21.5], [6.64, -1.56, 21.6], [9.51, -0.69, 21.48], [5.93, -4.38, 21.54], [8.85, -3.58, 21.54], [8.06, -6.39, 21.52], [2.24, 0.24, 0.31], [2.59, 3.9, 0.33], [5.13, -3.79, 0.32], [5.72, 0.19, 0.23], [5.4, 4.26, 0.3], [5.15, 8.22, 0.25], [7.6, -4.04, 0.21], [8.22, -0.26, 0.26], [8.16, 4.39, 0.48], [8.35, 8.36, 0.34], [10.76, -0.13, 0.26], [10.86, 3.87, 0.51], [13.75, 3.96, 0.28], [3.88, 4.1, 2.37], [12.35, 0.0, 2.38], [6.72, 0.07, 2.48], [6.71, 4.17, 2.45], [6.71, 8.22, 2.39], [0.91, 0.05, 2.36], [9.51, -0.01, 2.42], [9.5, 4.11, 2.52], [9.55, 8.19, 2.46], [3.87, 0.12, 2.4], [12.36, 4.03, 2.43], [6.6, -4.03, 2.47], [9.49, -4.07, 2.39], [3.81, 6.13, 4.37], [12.39, 2.06, 4.44], [6.67, 2.06, 4.53], [6.68, 6.14, 4.46], [6.69, 10.18, 4.41], [0.94, 2.07, 4.39], [9.49, 2.07, 4.54], [9.52, 6.12, 4.53], [3.76, -1.96, 4.53], [3.83, 2.08, 4.41], [6.66, -6.03, 4.47], [6.65, -1.98, 4.51], [9.57, -1.99, 4.46], [3.84, 8.16, 6.5], [12.4, 4.11, 6.44], [6.65, 4.08, 6.55], [6.63, 8.12, 6.53], [0.94, 0.05, 6.41], [9.56, -4.0, 6.41], [9.52, 4.1, 6.56], [9.51, 8.14, 6.55], [3.77, 0.02, 6.49], [3.8, 4.08, 6.42], [6.66, -3.99, 6.5], [6.65, 0.04, 6.54], [9.54, 0.07, 6.5], [12.45, 2.11, 8.44], [6.7, -5.98, 8.5], [6.59, 6.11, 8.53], [6.6, 10.03, 8.55], [0.92, 2.06, 8.43], [9.56, -1.97, 8.4], [9.61, 6.09, 8.58], [3.74, -2.03, 8.58], [3.76, 2.0, 8.51], [3.78, 6.11, 8.4], [6.68, -1.92, 8.57], [6.61, 2.07, 8.59], [9.55, 2.14, 8.54], [12.42, 4.19, 10.54], [6.88, -3.71, 10.55], [6.7, 7.77, 10.61], [0.71, 0.01, 10.44], [9.69, -4.01, 10.43], [9.33, 0.57, 10.65], [9.61, 8.15, 10.59], [3.54, -0.16, 10.51], [3.71, 3.94, 10.55], [2.29, 6.56, 10.7], [6.6, 0.03, 10.57], [6.45, 4.34, 10.59], [9.7, 3.91, 10.58], [3.8, 8.17, 12.73], [6.66, 9.03, 12.95], [3.07, 5.3, 12.92], [5.98, 6.14, 12.89], [8.74, 6.97, 12.91], [2.35, 2.54, 12.83], [5.21, 3.32, 12.9], [8.04, 4.13, 12.89], [10.89, 4.93, 12.9], [1.68, -0.34, 12.88], [4.55, 0.48, 12.89], [7.35, 1.27, 12.91], [10.16, 2.09, 12.87], [13.07, 2.88, 12.89], [3.77, -2.35, 12.9], [6.65, -1.61, 12.88], [9.46, -0.81, 12.94], [5.83, -4.4, 12.91], [8.71, -3.58, 12.89], [8.03, -6.47, 12.82], [4.27, 6.54, 14.31], [7.11, 7.37, 14.38], [3.54, 3.7, 14.36], [6.41, 4.52, 14.37], [9.25, 5.33, 14.36], [2.84, 0.88, 14.33], [5.69, 1.69, 14.36], [8.52, 2.49, 14.35], [11.39, 3.29, 14.33], [7.84, 10.2, 14.37], [4.98, -1.16, 14.35], [7.81, -0.36, 14.36], [10.69, 0.46, 14.3], [4.96, 9.37, 14.32], [9.96, 8.17, 14.37], [7.09, -3.2, 14.36], [9.97, -2.39, 14.36], [12.1, 6.12, 14.34], [9.25, -5.22, 14.32], [5.68, 12.2, 14.33], [3.76, 8.16, 15.73], [6.63, 8.98, 15.79], [3.05, 5.32, 15.76], [5.91, 6.14, 15.77], [8.78, 6.95, 15.79], [2.34, 2.49, 15.75], [5.2, 3.3, 15.78], [8.06, 4.11, 15.78], [10.92, 4.92, 15.78], [1.62, -0.34, 15.76], [4.49, 0.47, 15.77], [7.35, 1.27, 15.78], [10.21, 2.08, 15.76], [13.07, 2.9, 15.76], [3.77, -2.36, 15.78], [6.63, -1.56, 15.78], [9.49, -0.76, 15.77], [5.91, -4.4, 15.78], [8.77, -3.6, 15.76], [8.06, -6.42, 15.75], [4.24, 6.54, 17.2], [7.1, 7.34, 17.22], [3.53, 3.7, 17.21], [6.39, 4.51, 17.22], [9.26, 5.32, 17.23], [2.81, 0.87, 17.21], [5.68, 1.68, 17.23], [8.54, 2.49, 17.22], [11.4, 3.3, 17.21], [7.82, 10.19, 17.22], [4.96, -1.16, 17.23], [7.82, -0.35, 17.22], [10.69, 0.47, 17.19], [4.95, 9.38, 17.2], [9.97, 8.15, 17.23], [7.1, -3.18, 17.22], [9.97, -2.38, 17.2], [12.12, 6.13, 17.21], [9.25, -5.21, 17.2], [5.68, 12.21, 17.2], [3.76, 8.17, 18.63], [6.62, 8.97, 18.66], [3.05, 5.33, 18.64], [5.91, 6.13, 18.66], [8.77, 6.93, 18.67], [2.33, 2.49, 18.64], [5.19, 3.29, 18.66], [8.06, 4.1, 18.68], [10.92, 4.92, 18.67], [1.62, -0.35, 18.65], [4.48, 0.46, 18.66], [7.34, 1.27, 18.67], [10.21, 2.09, 18.65], [13.07, 2.9, 18.65], [3.76, -2.38, 18.66], [6.63, -1.56, 18.68], [9.49, -0.75, 18.64], [5.91, -4.4, 18.66], [8.78, -3.58, 18.65], [8.06, -6.42, 18.64], [2.39, 2.08, 2.34], [10.94, -2.06, 2.34], [5.17, -1.95, 2.58], [5.35, 2.12, 2.44], [5.3, 6.17, 2.37], [5.2, 10.16, 2.38], [8.15, -2.02, 2.54], [8.09, 2.1, 2.54], [8.16, 6.18, 2.49], [2.43, -1.9, 2.38], [10.85, 2.03, 2.51], [10.97, 6.08, 2.53], [8.01, -6.07, 2.41], [2.4, 4.08, 4.36], [10.96, 0.07, 4.45], [5.23, 0.04, 4.49], [5.26, 4.11, 4.46], [5.25, 8.16, 4.42], [13.82, 4.07, 4.42], [8.1, 0.01, 4.51], [8.08, 4.11, 4.54], [8.1, 8.14, 4.48], [2.38, 0.09, 4.39], [10.94, 4.08, 4.5], [5.2, -3.99, 4.52], [8.08, -4.0, 4.45], [11.01, -1.93, 6.41], [10.99, 2.08, 6.48], [5.2, 2.05, 6.51], [5.21, 6.09, 6.41], [5.26, 10.18, 6.43], [8.11, -6.01, 6.42], [8.07, 2.07, 6.58], [8.07, 6.1, 6.57], [2.31, -2.0, 6.54], [2.37, 2.06, 6.42], [10.97, 6.13, 6.5], [5.21, -1.99, 6.57], [8.1, -1.98, 6.48], [10.92, 0.08, 8.59], [11.05, 4.11, 8.51], [5.13, 4.08, 8.53], [13.82, 4.09, 8.4], [8.15, -3.94, 8.46], [8.06, 4.11, 8.63], [8.12, 8.03, 8.61], [2.26, -0.02, 8.45], [2.39, 4.03, 8.4], [5.27, -3.98, 8.57], [5.18, 0.02, 8.56], [8.14, 0.08, 8.55], [11.4, 1.92, 10.63], [11.14, 6.25, 10.66], [4.7, 6.17, 10.68], [5.36, 9.92, 10.72], [8.13, -5.78, 10.45], [8.41, -1.8, 10.54], [8.32, 5.93, 10.62], [7.89, 10.0, 10.68], [2.28, 1.83, 10.45], [5.15, -1.91, 10.7], [5.12, 1.95, 10.66], [7.82, 2.38, 10.69], [4.13, 8.22, 9.99]], "top_of_the_easiest_route_A": [[3.98, 1.94, 0.38], [3.86, 6.14, 0.37], [6.63, -1.96, 0.76], [6.76, 2.29, 0.41], [6.88, 6.43, 0.41], [6.65, 10.15, 0.38], [9.5, -2.37, 0.36], [9.32, 2.02, 0.49], [9.72, 6.19, 0.52], [3.87, -1.6, 0.38], [12.14, 1.88, 0.44], [12.32, 5.94, 0.4], [9.38, -5.87, 0.36], [4.22, 6.55, 20.05], [7.08, 7.33, 20.07], [3.52, 3.7, 20.08], [6.37, 4.5, 20.1], [9.24, 5.31, 20.11], [2.79, 0.86, 20.07], [5.66, 1.66, 20.1], [8.54, 2.48, 20.09], [11.43, 3.31, 20.09], [7.81, 10.17, 20.08], [4.94, -1.16, 20.11], [7.82, -0.34, 20.09], [10.7, 0.48, 20.05], [4.97, 9.37, 20.08], [9.96, 8.14, 20.08], [7.13, -3.19, 20.1], [9.97, -2.36, 20.05], [12.12, 6.14, 20.08], [9.26, -5.2, 20.05], [5.68, 12.22, 20.07], [3.76, 8.17, 21.52], [6.63, 8.91, 21.55], [3.02, 5.34, 21.52], [5.82, 6.12, 21.52], [8.69, 6.94, 21.54], [2.3, 2.49, 21.53], [5.16, 3.28, 21.54], [8.04, 4.05, 21.6], [10.93, 4.97, 21.6], [1.61, -0.35, 21.52], [4.39, 0.44, 21.56], [7.35, 1.25, 21.55], [10.27, 2.1, 21.53], [13.14, 2.91, 21.53], [3.75, -2.44, 21.5], [6.64, -1.56, 21.6], [9.51, -0.69, 21.48], [5.93, -4.38, 21.54], [8.85, -3.58, 21.54], [8.06, -6.39, 21.52], [2.24, 0.24, 0.31], [2.59, 3.9, 0.33], [5.13, -3.79, 0.32], [5.72, 0.19, 0.23], [5.4, 4.26, 0.3], [5.15, 8.22, 0.25], [7.6, -4.04, 0.21], [8.22, -0.26, 0.26], [8.16, 4.39, 0.48], [8.35, 8.36, 0.34], [10.76, -0.13, 0.26], [10.86, 3.87, 0.51], [13.75, 3.96, 0.28], [3.87, 4.12, 2.37], [12.34, 0.03, 2.37], [6.71, 0.11, 2.46], [6.71, 4.2, 2.44], [6.7, 8.25, 2.37], [0.9, 0.08, 2.36], [9.5, 0.02, 2.4], [9.51, 4.14, 2.51], [9.56, 8.23, 2.45], [3.85, 0.15, 2.4], [12.36, 4.06, 2.43], [6.62, -3.99, 2.48], [9.48, -4.05, 2.4], [3.8, 6.18, 4.38], [12.39, 2.13, 4.44], [6.66, 2.14, 4.51], [6.66, 6.2, 4.45], [6.66, 10.24, 4.4], [0.92, 2.14, 4.39], [9.51, 2.15, 4.53], [9.53, 6.19, 4.51], [3.75, -1.89, 4.5], [3.8, 2.14, 4.42], [6.66, -5.95, 4.49], [6.64, -1.9, 4.5], [9.56, -1.92, 4.45], [3.81, 8.24, 6.41], [12.38, 4.2, 6.45], [6.63, 4.17, 6.52], [6.65, 8.22, 6.4], [0.93, 0.14, 6.4], [9.52, -3.88, 6.48], [9.54, 4.2, 6.55], [9.47, 8.24, 6.51], [3.76, 0.13, 6.48], [3.79, 4.19, 6.41], [6.67, -3.87, 6.53], [6.62, 0.16, 6.52], [9.51, 0.17, 6.44], [12.47, 2.22, 8.5], [6.69, -5.8, 8.47], [6.6, 6.13, 8.51], [6.62, 10.2, 8.5], [0.93, 2.28, 8.49], [9.52, -1.82, 8.48], [9.51, 6.19, 8.54], [3.72, -1.88, 8.62], [3.75, 2.15, 8.43], [3.77, 6.23, 8.44], [6.62, -1.79, 8.43], [6.61, 2.15, 8.57], [9.59, 2.25, 8.54], [12.42, 4.51, 10.56], [5.92, -3.0, 10.68], [6.55, 7.77, 10.56], [0.54, -0.25, 10.45], [10.04, -3.88, 10.6], [9.64, 0.5, 10.54], [9.25, 8.24, 10.54], [3.04, 0.73, 10.62], [3.89, 3.84, 10.54], [3.74, 8.23, 10.17], [6.8, -0.07, 10.55], [6.52, 4.26, 10.57], [9.64, 4.03, 10.57], [3.78, 8.14, 12.8], [6.68, 9.01, 12.93], [3.06, 5.31, 12.85], [6.0, 6.12, 12.87], [8.78, 6.92, 12.91], [2.41, 2.48, 12.86], [5.24, 3.3, 12.91], [8.05, 4.1, 12.9], [10.9, 4.89, 12.9], [1.68, -0.34, 12.9], [4.53, 0.48, 12.92], [7.36, 1.25, 12.9], [10.14, 2.06, 12.87], [13.09, 2.87, 12.87], [3.79, -2.38, 12.9], [6.6, -1.58, 12.93], [9.46, -0.82, 12.9], [5.86, -4.44, 12.96], [8.7, -3.63, 12.87], [8.04, -6.52, 12.94], [4.27, 6.52, 14.3], [7.13, 7.35, 14.36], [3.55, 3.7, 14.35], [6.41, 4.51, 14.37], [9.26, 5.3, 14.36], [2.85, 0.87, 14.36], [5.7, 1.68, 14.37], [8.53, 2.47, 14.36], [11.39, 3.27, 14.33], [7.86, 10.18, 14.37], [4.98, -1.16, 14.38], [7.81, -0.37, 14.37], [10.67, 0.44, 14.3], [4.98, 9.36, 14.32], [9.97, 8.15, 14.39], [7.09, -3.21, 14.37], [9.97, -2.41, 14.33], [12.11, 6.1, 14.38], [9.26, -5.23, 14.32], [5.69, 12.18, 14.37], [3.77, 8.15, 15.73], [6.64, 8.96, 15.78], [3.06, 5.32, 15.75], [5.92, 6.13, 15.77], [8.78, 6.93, 15.79], [2.35, 2.49, 15.76], [5.2, 3.3, 15.78], [8.07, 4.1, 15.79], [10.92, 4.9, 15.78], [1.63, -0.35, 15.78], [4.49, 0.46, 15.79], [7.35, 1.26, 15.78], [10.21, 2.06, 15.76], [13.07, 2.88, 15.76], [3.78, -2.38, 15.79], [6.64, -1.58, 15.8], [9.49, -0.77, 15.76], [5.92, -4.42, 15.8], [8.78, -3.6, 15.76], [8.07, -6.44, 15.78], [4.24, 6.54, 17.19], [7.11, 7.34, 17.22], [3.53, 3.7, 17.21], [6.4, 4.5, 17.22], [9.26, 5.31, 17.23], [2.82, 0.86, 17.22], [5.68, 1.67, 17.23], [8.54, 2.48, 17.22], [11.4, 3.29, 17.21], [7.83, 10.18, 17.22], [4.97, -1.16, 17.23], [7.82, -0.36, 17.22], [10.69, 0.46, 17.19], [4.96, 9.36, 17.2], [9.97, 8.14, 17.23], [7.11, -3.19, 17.23], [9.97, -2.38, 17.2], [12.12, 6.12, 17.23], [9.26, -5.21, 17.21], [5.68, 12.2, 17.21], [3.77, 8.16, 18.63], [6.63, 8.96, 18.66], [3.05, 5.32, 18.64], [5.91, 6.12, 18.65], [8.77, 6.93, 18.67], [2.33, 2.49, 18.65], [5.2, 3.29, 18.66], [8.06, 4.1, 18.68], [10.92, 4.91, 18.68], [1.62, -0.35, 18.65], [4.48, 0.46, 18.67], [7.34, 1.27, 18.67], [10.21, 2.09, 18.65], [13.07, 2.89, 18.65], [3.76, -2.38, 18.66], [6.63, -1.57, 18.69], [9.49, -0.75, 18.64], [5.91, -4.4, 18.67], [8.78, -3.58, 18.65], [8.06, -6.42, 18.65], [2.37, 2.1, 2.34], [10.93, -2.03, 2.34], [5.17, -1.91, 2.56], [5.34, 2.15, 2.43], [5.29, 6.18, 2.36], [5.18, 10.18, 2.37], [8.14, -2.0, 2.54], [8.09, 2.13, 2.55], [8.16, 6.22, 2.48], [2.42, -1.87, 2.37], [10.85, 2.06, 2.5], [10.98, 6.13, 2.52], [8.0, -6.04, 2.4], [2.38, 4.15, 4.38], [10.95, 0.12, 4.42], [5.22, 0.11, 4.47], [5.25, 4.16, 4.44], [5.23, 8.22, 4.35], [13.81, 4.16, 4.43], [8.09, 0.1, 4.46], [8.09, 4.18, 4.54], [8.1, 8.2, 4.42], [2.35, 0.14, 4.38], [10.94, 4.16, 4.5], [5.2, -3.92, 4.51], [8.08, -3.92, 4.51], [10.95, -1.88, 6.44], [10.98, 2.17, 6.5], [5.2, 2.14, 6.5], [5.22, 6.22, 6.44], [5.24, 10.28, 6.45], [8.12, -5.91, 6.45], [8.08, 2.2, 6.55], [8.07, 6.18, 6.52], [2.33, -1.88, 6.5], [2.32, 2.18, 6.44], [10.96, 6.26, 6.52], [5.16, -1.9, 6.54], [8.1, -1.83, 6.44], [10.89, 0.17, 8.38], [11.1, 4.26, 8.54], [5.13, 4.18, 8.49], [5.28, 8.21, 8.38], [13.82, 4.32, 8.37], [8.05, 4.16, 8.6], [7.99, 8.17, 8.5], [2.23, 0.12, 8.45], [2.43, 4.25, 8.43], [5.15, -3.9, 8.49], [5.11, 0.18, 8.58], [8.13, 0.24, 8.5], [11.44, 2.34, 10.74], [10.96, 6.46, 10.56], [4.69, 6.08, 10.73], [5.33, 9.78, 10.74], [8.03, -3.15, 9.78], [8.22, 5.98, 10.6], [7.9, 10.24, 10.69], [0.87, 1.97, 10.92], [10.78, -1.63, 10.59], [4.61, -1.06, 10.82], [5.25, 1.85, 10.7], [7.95, 2.26, 10.62], [7.46, -5.02, 10.88]]}, "notes_on_the_results": {"doubts": ["For Si in place of Ni, with one Ni vacancy, at the interface: its lowest form has an atom on another element's site, and might come apart. Such forms weren't sought systematically, so other cells may have one that was missed. In r²SCAN, at the relaxations' settings, it lies 0.20 eV under the lowest relaxed form with none, from which its barriers would be that much lower. The relaxed hops of its routes don't pass that form, so its barriers assume equilibrium between the forms, and leaving it may take more.", "For Si in place of Ni, with one Ni vacancy, at the interface: its route along [001] passes a form with an atom on another element's site, and such routes weren't sought systematically.", "For Si in place of Ni, with one Ni vacancy, at the interface: its route along [1-10] passes a form with an atom on another element's site, and such routes weren't sought systematically.", "For Si in place of Ni, with one Ni vacancy, in the perfect crystal: its lowest form has an atom on another element's site, and might come apart. Such forms weren't sought systematically, so other cells may have one that was missed. In r²SCAN, at the relaxations' settings, it lies 0.13 eV under the lowest relaxed form with none, from which its barriers would be that much lower.", "For Si in place of Ni, with one Ni vacancy, in the perfect crystal: its route in any direction passes a form with an atom on another element's site, and such routes weren't sought systematically.", "At the interface a lone Ni vacancy's lowest route passes through antisites in r²SCAN. Those weren't sought systematically beside the guest, so the guest's barrier may be too high, and its values don't compare with that vacancy's."]}, "run_times": ["search for forms and paths on the learned potential PET-MAD, 2 runs (127 to 295 atoms): 27 to 21,608 s each on 16 vCPUs (AMD EPYC, AMD EPYC 9755).", "r²SCAN relaxations of forms, paths and saddles in the DFT code, 27 runs (127 to 295 atoms): 16 to 516 s each on one H100.", "force constants on the learned potential PET-MAD, from which DFT's optimiser starts, 22 runs (127 to 295 atoms): 29 to 649 s each on 8 vCPUs (AMD EPYC, AMD EPYC 9755, Intel Xeon).", "search for forms and paths on the learned potential PET-MAD, 16 runs (127 to 295 atoms): 2 to 3,206 s each on 8 vCPUs (AMD EPYC, AMD EPYC 9755, Intel Xeon).", "r²SCAN single point, with a search for lower electronic states, in the DFT code, 13 runs (127 to 295 atoms): 39 to 107 s each on one H100.", "PBEsol stresses of the perfect crystal, for its lattice, in the DFT code (2 atoms): 5 s on 16 vCPUs (AMD EPYC).", "PBEsol single point, with a search for lower electronic states, in the DFT code, 4 runs (127 to 295 atoms): 25 to 51 s each on one H100.", "RPBE stresses of the perfect crystal, for its lattice, in the DFT code (2 atoms): 7 s on 16 vCPUs (AMD EPYC).", "RPBE single point, with a search for lower electronic states, in the DFT code, 4 runs (127 to 295 atoms): 22 to 50 s each on one H100.", "r²SCAN single point, with a search for lower electronic states, in the DFT code, 2 runs (128 to 296 atoms): 31 to 91 s each on one H200.", "PBEsol single point, with a search for lower electronic states, in the DFT code, 2 runs (128 to 296 atoms): 17 to 43 s each on one H200.", "RPBE single point, with a search for lower electronic states, in the DFT code, 2 runs (128 to 296 atoms): 22 to 45 s each on one H200.", "r²SCAN relaxations of forms, paths and saddles in the DFT code, 5 runs (127 atoms): 254 to 960 s each on 8 vCPUs (AMD EPYC 9755, Intel Xeon)."]}